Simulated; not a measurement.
{"formula": "La2Co4GeSi3", "space_group": "P4mm", "property": "magnetic ground state among collinear orders", "method": {"name": "r²SCAN", "program": "dft", "known_error": "On metals of V to Ni other than oxides and halides in our tests, it told rightly whether a magnet has a net moment or is an antiferromagnet in 82 of 96, made strong magnets' net moments 14% too large on average, and gave moments to 13 of 22 that have no magnetic order. Its competing phases and elements may have used one too. Put on one zero, their energies agreed within 0.13 meV per atom in nine of ten, but about one magnetic run in fifty ended in another state."}, "notes": ["The moments are spins alone, and a site's is that within a sphere whose radius is about 0.4 of its atom's shortest bond.", "A label such as Co1 counts that element's sites, in the structure's order.", "r²SCAN puts the magnetic metals Cr, Fe and Co too low in energy beside many of their compounds, so one that has been made can seem unstable, most of all where that element is among its competing phases.", "Plain r²SCAN's moments in the antiferromagnetic metals that we tested were about right where the measured ones are large, but 1 to 2 μB too high where those are about 2 μB or less. Plain r²SCAN also gives moments, small or large, to many metals that have no magnetic order."], "caution": "Some of these results are doubtful; see the notes after them.", "structure": {"cell": {"a": 4.041, "c": 10.096}, "sites": [["La", "1a", 0, 0, 0], ["La", "1b", 0.5, 0.5, 0.4965], ["Co", "2c", 0.5, 0, 0.2481], ["Co", "2c", 0.5, 0, 0.7543], ["Ge", "1a", 0, 0, 0.6359], ["Si", "1a", 0, 0, 0.3529], ["Si", "1b", 0.5, 0.5, 0.1406], ["Si", "1b", 0.5, 0.5, 0.8595]], "relaxed_in": "r²SCAN", "starting_structure": "a guess, made by putting other elements into another crystal's structure, and relaxing or resizing it with learned potentials"}, "values": {"magnetic_order": "antiferromagnetic", "kind_of_order_is_decided_in_this_method": true, "net_moment_μB_per_formula_unit": 0.0, "site_moments_μB": {"Co1": [0.8, -0.8], "Co2": [0.87, -0.87]}, "list_of_orders": [{"order": "spins opposed in none of the Co1–Co1 pairs at 2.88 Å, all of the Co1–Co2 pairs at 4.93 Å and all at 5.04 Å", "energy_meV_per_magnetic_atom": 0}, {"order": "spins opposed in none of the Co1–Co1 pairs at 2.88 Å, all of the Co1–Co2 pairs at 4.93 Å and none at 5.04 Å (0.7 μB on Co)", "energy_meV_per_magnetic_atom": 2.0}, {"order": "spins opposed in none of the Co1–Co1 pairs at 2.88 Å, none of the Co1–Co2 pairs at 4.93 Å and all at 5.04 Å (0.7 μB on Co)", "energy_meV_per_magnetic_atom": 2.7}, {"order": "the ground state's order (spins opposed in half of the Co1–Co1 pairs at 2.88 Å, none of the Co1–Co2 pairs at 4.93 Å and none at 5.04 Å)", "energy_meV_per_magnetic_atom": 3.7}, {"order": "spins opposed in all of the Co1–Co1 pairs at 2.88 Å, half of the Co1–Co2 pairs at 4.93 Å and half at 5.04 Å (0.7 μB on Co)", "energy_meV_per_magnetic_atom": 36}]}, "ground_state": {"method": "r²SCAN", "program": "dft", "energy_above_hull_meV_per_atom": 2}, "notes_on_the_results": {"notes": ["By their coarse meshes of k-points, the list's energies can be several meV off.", "Spins are opposed in half of the Co1–Co1 pairs at 2.86 Å and in half of the Co2–Co2 pairs at 2.86 Å. The spins form alternating (110) layers, 2.9 Å apart.", "This is the lowest state found from 15 collinear starts. The list's distances and energies, per Co, are from rougher runs with fewer k-points, on the structure relaxed from parallel spins. With the two compared states relaxed and with the full k-points, this state lies 13.5 meV per Co below parallel spins. The order that is lowest in the list ends 10.1 meV per Co above this one. The list leaves out further states, from +4.3 up.", "In its magnetic order, a distortion strains the crystal by up to 1.2%, which is averaged out in the structure that is given."]}}